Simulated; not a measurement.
{"formula": "Ca4NiO6", "space_group": "R-3c", "property": "point defect", "of": {"defect": "F on O's site"}, "method": {"name": "HSE06 supercell at one k-point, with the atoms held where r²SCAN left them after a search in PBEsol, and corrected for its size", "program": "VASP 6.6.1, with our DFT code for the band gap and the permittivities, and pydefect 0.10.1 for the correction"}, "notes": ["Charges from +1 to −1 were calculated, in a supercell of 88 atoms whose images lie 11.1 Å apart. There, at one mean-value k-point, away from Γ, VASP relaxed eleven defect structures with PBEsol, and then, with r²SCAN, the best at each charge that the defect held. A relaxation stops, often at its first step in the second functional, once it is predicted to gain under 4 meV more in the first or 8 meV in the second, and that gain is counted. One that runs out of steps may have up to 50 meV left. The size correction (after Kumagai and Oba) uses a static permittivity of 15.2 to 16.2 by axis.", "The host's Ni may turn high-spin beside a defect, which wasn't sought, so lower states may have been missed.", "The remaining notes are on the crystal's structure and ground state.", "The gap in r²SCAN is typically 20 to 30% too narrow, by our tests."], "caution": "Some of these results are doubtful; see the notes after them.", "structure": {"cell": {"a": 9.093, "c": 11.075}, "sites": [["Ca", "6a", 0, 0, 0.25], ["Ca", "18e", 0.3714, 0, 0.25], ["Ni", "6b", 0, 0, 0], ["O", "36f", 0.0296, 0.1846, 0.4006]], "relaxed_in": "r²SCAN", "starting_structure": "a guess, made by putting other elements into another crystal's structure, and relaxing or resizing it with learned potentials"}, "values": {"stable_charges": null, "transition_levels": null}, "ground_state": {"method": "r²SCAN", "program": "our DFT code", "energy_above_hull_meV_per_atom": 0, "magnetic_order": "none"}, "notes_on_the_results": {"notes": ["VASP then ran HSE06 on three of the defect's structures and on the perfect cell, with the atoms held. Those are the states that were stable in r²SCAN or might become so, and the hybrid hasn't tested any other charge. The valence-band top is the perfect cell's highest level, moved by r²SCAN's step from its k-point to the true top, and the gap of 3.0 eV is HSE06's by our DFT code.", "Its levels in HSE06 aren't settled, since not every run finished soundly.", "Counting from the valence-band top, the study from r²SCAN's energies, in the same gap, has (+1/0) at 1.49 eV.", "These further numbers aren't settled. By HSE06's own states, at +1 and 0, (+1/0) lies 0.98 eV above the valence-band top."], "on_the_method": {"known_error": "Twenty donors' levels were 0.13 eV from measured ones on average, but the eight deeper than 0.1 eV were 0.3 off and the worst 1.2."}}, "run_times": {"this_property": ["Our DFT code, r²SCAN single point (22 atoms, 32 k-points): 10 s on 4 vCPUs (Intel Xeon).", "Our DFT code, HSE06 single point (22 atoms, 32 k-points): 48 s on 16 vCPUs (Intel Xeon).", "Our DFT code, r²SCAN single point with band energies (22 atoms, 108 k-points, bands at 4 k-points): 24 s on 4 vCPUs (Intel Xeon).", "Our DFT code, r²SCAN DFPT Γ-point phonons, permittivity and Born charges with their ground state (22 atoms, 54 k-points, further k-points of its own for the field's response): 97 s on 16 vCPUs (Intel Xeon).", "pydefect, finite-size charge corrections, 11 runs: 2 to 3 s each on 4 vCPUs, summing to 28 s.", "Its runs, timed or not, include those on the perfect crystal, and the semilocal search for the defect's structures."]}}